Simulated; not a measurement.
{"formula": "InI", "space_group": "Cmcm", "property": "the electronic and static permittivities, Born charges and optical vibrations at Γ", "method": {"name": "the dielectric response, starting from the crystal as relaxed in B3LYP", "program": "our DFT code", "run_in": "B3LYP", "as_run": ["Our DFT code calculated the response to a field and the vibrations at Γ by perturbation theory in B3LYP, for the relaxed crystal."], "by_quantity": ["birefringence: B3LYP, of the electrons alone, at long wavelengths; in size", "refractive index: B3LYP, of the electrons alone, at long wavelengths"], "in_general": "Perturbation theory gives the electronic permittivity and, except in most magnets, the Born charges. Where it can't take the ground state's functional, another stands in. Harmonic vibrations give the ions' part. Against measurements, r²SCAN's electronic permittivity was typically 5% off (HSE06's 2%), at worst 31% high or 66% low, and the top frequency 3%. Across 120 crystals, r²SCAN's static permittivity was typically 4% off below 20, and 21% above. Our DFT code gives the electrons' response and force constants. A repeat uses VASP. Our own scripts take slopes where runs give only forces or Berry phases, impose symmetry and sum rules, find the modes, and apply Gonze and Lee's formulas."}, "notes": ["Our DFT code calculated the response to a field and the vibrations at Γ by perturbation theory in B3LYP, for the relaxed crystal."], "structure": {"cell": {"a": 5.114, "b": 21.975, "c": 5.068}, "sites": [["In", "4c", 0, 0.1703, 0.25], ["I", "4c", 0, 0.3204, 0.25]], "relaxed_in": "B3LYP", "starting_structure": "a measured one from the Crystallography Open Database"}, "values": {"electronic_permittivity": 3.24, "static_permittivity": 22.0, "refractive_index": 1.801, "birefringence": 0.532, "lowest_optical_vibration_at_Γ_in_cm⁻¹": 25, "highest_vibration_at_Γ_without_the_longitudinal_shift_in_cm⁻¹": 90, "highest_vibration_at_Γ_with_the_longitudinal_shift_in_cm⁻¹": 98}, "notes_on_the_results": {"notes": ["Electronic permittivity ε∞, with the ions held: 3.85 along a, 2.05 along b and 3.82 along c, with a mean of 3.24. Well below the gap and above the vibrations, the mean gives a refractive index of 1.801, and the birefringence is 0.532. Light that passes straight through the layers has indices of 1.955 and 1.963, which differ by 0.008.", "Born charges in e, as means over directions: In +1.65 (principal values +0.72, +2.09 and +2.13), I −1.65 (principal values −2.13, −2.09 and −0.72).", "Static permittivity, with the ions free and the cell held: 33.5 along a, 2.42 along b and 30.1 along c, with a mean of 22.0. For a field straight across the layers it is 2.42. Of the 18.8 that the ions add to the mean, 9.89 comes from the vibration at 30 cm⁻¹ (kinetic energy 53% In and 47% I) and 8.77 from that at 31 cm⁻¹ (53% In and 47% I). The polar vibrations' mean frequency, weighted by what each adds and taken over inverse squares, is 30 cm⁻¹.", "Optical vibrations at Γ, without the longitudinal shift, in cm⁻¹: 25, 26, 30*, 31*, 33, 33, 35, 65, 90*. Those marked * are infrared-active. The lowest one's kinetic energy is 97% In, and the highest one's 53% In and 47% I. With the field that a long polar wave brings, the highest frequency in any direction is 98 cm⁻¹."]}, "run_times": {"this_calculation": ["Our DFT code, B3LYP DFPT Γ-point phonons with their ground state (4 atoms, 60 k-points): 9.6 min on 32 vCPUs (AMD EPYC).", "Our DFT code, B3LYP single point (4 atoms, 24 k-points): 84 s on 16 vCPUs (Intel Xeon).", "Our DFT code, B3LYP DFPT permittivity and Born charges with their ground state (4 atoms, 24 k-points): 17 min on 16 vCPUs (Intel Xeon).", "Our DFT code, B3LYP DFPT permittivity and Born charges with their ground state (4 atoms, 100 k-points): 14 min on 32 vCPUs (Intel Xeon).", "Our DFT code, r²SCAN DFPT permittivity and Born charges with their ground state, 2 runs (4 atoms): 46 s (24 k-points) and 3.8 min (60 k-points, 144-point k-mesh for the field's response in a reduced basis) on 4 vCPUs (AMD EPYC).", "Together these used 18 vCPU-hours."]}}